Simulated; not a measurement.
{"formula": "LiGdOS", "space_group": "P4/nmm", "property": "band gap", "method": {"name": "HSE06, without phonons or spin–orbit coupling", "program": "dft", "known_error": "In our tests on crystals other than halides to which it gave 4 to 6 eV, HSE06 missed 14 measured band gaps by 0.4 eV on average, nearly always too narrow, and 28 edges of absorption by as much, either way."}, "notes": ["HSE06 with spin–orbit coupling isn't set up here for magnets.", "The remaining notes are on the crystal's structure and ground state.", "r²SCAN can choose the wrong magnetic order, or give one to a crystal that really has none."], "structure": {"origin_choice": 2, "cell": {"a": 3.863, "c": 8.596}, "sites": [["Li", "2a", 0.75, 0.25, 0], ["Gd", "2c", 0.25, 0.25, 0.3642], ["O", "2b", 0.75, 0.25, 0.5], ["S", "2c", 0.25, 0.25, 0.83]], "relaxed_in": "r²SCAN", "starting_structure": "a calculated one from the Open Quantum Materials Database"}, "values": {"band_gap_eV": 4.04, "gap_type": "direct", "valence_top_at": "Γ", "conduction_bottom_at": "Γ", "least_direct_gap_eV": 4.04, "band_gap_with_spin_orbit_eV": null}, "ground_state": {"method": "r²SCAN", "program": "dft", "energy_above_hull_meV_per_atom": 41, "band_gap_eV": 3.53, "magnetic_order": "antiferromagnetic"}, "run_times": {"this_property": ["HSE06 single point with band energies (8 atoms, 75 k-points, bands at 6 k-points, spin-polarised): 16 s on 16 vCPUs (AMD EPYC)."]}}